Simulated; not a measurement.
{"material": "amorphous Si₅₉Ba₂₈Mg₁₃ oxynitride with 43% N", "nominal_atomic_percent": {"Ba": 12.13, "Mg": 5.63, "N": 24.37, "O": 32.31, "Si": 25.56}, "how_its_cells_were_made": "The learned potential PET-MAD-S 1.6 cooled 6 melts of about 98 atoms (starting temperature 3700 to 4200 K) at 81 to 93 K/ps, with its pressure corrected to DFT's, to 45% of their starting temperature, and then to 300 K in a few ps. VASP, in r²SCAN+rVV10 without spin, then relaxed each glass's atoms and volume at 0 K. Springs kept the hot anions from pairing. So fast a quench leaves more disorder than a real glass has, and the composition may really crystallise or unmix.", "cell": "Number 2 of 5. One cell's values scatter about the glass's.", "atoms_in_the_cell": {"Ba": 12, "Mg": 5, "N": 24, "O": 31, "Si": 25}, "structure": {"method": "A learned potential's quench, last relaxed in r²SCAN+rVV10 by our DFT code.", "cubic_cell_side_angstrom": 11.151, "positions_angstrom": {"Ba": [[8.31, 7.87, 7.97], [6.08, 0.62, 7.5], [7.84, 3.05, 2.88], [1.77, 0.72, 9.53], [6.93, 4.1, 9.87], [3.72, 8.75, 6.31], [9.66, 1.73, 6.27], [10.9, 7.28, 10.98], [6.83, 7.23, 1.93], [10.29, 8.38, 4.33], [2.19, 4.63, 5.44], [3.44, 4.82, 1.35]], "Mg": [[9.88, 0.7, 1.09], [2.34, 1.29, 6.37], [4.02, 9.67, 2.73], [1.28, 10.7, 4.22], [0.38, 4.25, 9.13]], "N": [[7.68, 7.5, 4.75], [0.74, 8.61, 1.88], [6.52, 1.35, 4.73], [2.41, 6.67, 10.73], [4.27, 3.36, 9.87], [1.24, 6.17, 3.25], [1.53, 2.54, 2.19], [11.0, 4.77, 1.37], [4.5, 6.63, 8.62], [4.43, 1.29, 2.83], [10.54, 11.12, 8.34], [4.66, 6.08, 5.61], [0.35, 6.35, 5.98], [5.93, 2.06, 0.51], [7.05, 4.67, 4.93], [5.74, 9.63, 3.95], [4.5, 0.48, 9.69], [9.4, 5.84, 3.44], [2.91, 9.49, 11.13], [0.16, 10.7, 0.09], [2.16, 10.93, 2.32], [3.37, 7.74, 2.18], [2.04, 7.63, 8.04], [8.93, 5.36, 6.32]], "O": [[10.99, 3.85, 7.26], [2.42, 2.56, 7.79], [10.11, 2.64, 0.72], [4.64, 3.47, 4.49], [8.04, 10.2, 4.69], [5.46, 5.38, 2.92], [6.61, 5.47, 7.51], [6.96, 6.94, 9.95], [1.98, 8.78, 4.29], [2.3, 4.97, 8.67], [11.08, 3.8, 3.96], [10.3, 1.36, 3.11], [4.37, 4.18, 7.36], [10.92, 8.7, 7.09], [7.57, 3.03, 7.32], [1.22, 3.24, 10.61], [10.73, 6.29, 8.32], [9.78, 4.57, 10.04], [10.89, 10.7, 5.55], [8.89, 0.34, 10.6], [8.15, 4.65, 0.95], [5.15, 10.49, 0.99], [7.1, 0.37, 2.37], [3.23, 1.64, 0.5], [5.27, 9.11, 9.65], [4.83, 7.31, 0.16], [6.44, 9.2, 6.61], [4.05, 1.09, 5.63], [1.28, 1.66, 4.75], [1.81, 10.67, 7.01], [9.56, 9.0, 9.81]], "Si": [[10.96, 5.29, 3.06], [1.83, 7.74, 2.93], [0.57, 3.23, 0.91], [4.91, 1.81, 4.46], [5.7, 0.82, 1.59], [7.51, 4.44, 6.58], [6.8, 11.03, 3.96], [10.51, 5.33, 6.87], [9.61, 4.26, 0.44], [4.43, 10.22, 10.6], [3.23, 7.84, 0.49], [3.35, 3.66, 8.53], [5.47, 7.47, 9.81], [0.19, 10.31, 7.08], [2.77, 6.55, 9.08], [0.42, 2.28, 3.52], [5.4, 5.0, 4.48], [1.37, 9.97, 1.07], [5.0, 5.69, 7.21], [4.57, 1.91, 10.65], [10.02, 10.55, 9.93], [0.6, 7.31, 7.35], [6.89, 8.93, 5.07], [8.33, 5.94, 4.74], [2.83, 1.3, 2.03]]}}, "density": {"method": "The volume that VASP's r²SCAN+rVV10 gave after the learned potential's quench.", "known_error": "It was 4% from the measured density (root mean square) in 45 oxide glasses and dense films.", "g_per_cm3": 3.96}, "thermal_conductivity": {"method": "Calculated by the harmonic theory of Allen and Feldman, in r²SCAN+rVV10 without spin, by our plane-wave PAW DFT code. That relaxed the cell's atoms again at its volume, to 0.003 eV/Å, and found its force constants by perturbation theory, at 500 eV and Γ. They were interpolated to 4×4×4 wavevectors, with the long-ranged forces of the Born charges. A mode's diffusivity sums its couplings to the others by the heat flux, and we gave that sum's delta function a Gaussian's standard deviation of 1.4 meV, which is four spacings of the lower half of the modes. The modes have Bose–Einstein statistics, and the structure is frozen at every temperature. Anharmonicity, the long free paths of sound waves, any electrons' heat and a film's interfaces are left out.", "known_error": "It usually reads low, and it failed its check on films. For about 55 bulk oxide glasses at room temperature, it gave a median 0.8 of the measured value, and 0.65 to 1.1 for eight in ten. About a quarter of those were measured as diffusivities, which we multiplied by our own heat capacities. For 19 oxide and nitride films the median was 0.8 too, but that range was 0.5 to 1.6, and it predicted the changes between one laboratory's films no better than assuming none. In–Zn and In–Ga–Zn oxides read 0.45 to 0.75, and no oxide of Hf or Zr could be checked. Other temperatures are nearly unchecked, and the cold values can be much lower still, as Si₃N₄'s was at 100 K.", "at_300_k_w_per_m_k": 0.646, "along_x_y_and_z_at_300_k_w_per_m_k": [0.534, 0.726, 0.677], "by_temperature_w_per_m_k": {"100 K": 0.3, "150 K": 0.428, "200 K": 0.523, "250 K": 0.593, "300 K": 0.646, "400 K": 0.717, "500 K": 0.76, "600 K": 0.787}}, "dielectric_response": {"method": "Perturbation theory in r²SCAN+rVV10 by our DFT code, on a shifted 2×2×2 mesh, with the ions' part from the harmonic modes at Γ. One soft mode can dominate that part in a cell.", "known_error": "These weren't themselves checked against measurements. In 356 oxide cells both constants were a median 2% above those of a method in VASP, whose static constant erred by about 25% against measured oxides. That one was 1.6 to 1.8 times too high for five of nine films with much La or Zr, and only 0.4 to 0.6 of the four highest measured constants, those of Nb₂O₅, SrTa₂O₆, LaLuO₃ and a bismuth borate.", "electronic_dielectric_constant": 3.37, "static_dielectric_constant": 13.1, "mean_born_charges_e": {"Ba": 2.68, "Mg": 2.07, "N": -2.33, "O": -1.97, "Si": 2.97}}, "notes_on_the_results": {"remarks": ["One melt gave no relaxation. The relaxation stalled."]}, "run_times": ["r²SCAN+rVV10 relaxation, perturbation theory with a field and Allen–Feldman sums in our DFT code (97 atoms): 442 s on 16 vCPUs (AMD EPYC)."]}